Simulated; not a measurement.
{"formula": "ZrPd", "space_group": "Cmcm", "property": "relaxed structure and ground state", "method": {"name": "r²SCAN+D3", "program": "dft", "in_general": "The crystal is relaxed with density functional theory in a plane-wave PAW code, using r²SCAN+D3, with spin. That is r²SCAN, a meta-GGA functional, with the D3(BJ) correction for dispersion forces. DFT starts from a learned potential's guess (PET-MAD or PET-OMat) where that lies near the starting structure, and from the starting structure too where the guess goes far. A few collinear magnetic orders are tried wherever a moment survives, and the relaxation keeps the starting symmetry unless such an order lowers it. All this is at 0 K, for perfectly ordered crystals, without zero-point energy, spin–orbit coupling or a Hubbard U. D3 adds an attraction between pairs of atoms, whose strength goes by their elements and their numbers of neighbours. It is used with Becke–Johnson damping and without its three-body term. D4 has one, but its pair terms differ too, since they depend on charges and have other fitted numbers. In the binding between layers, chains or molecules, that difference outweighed the triples in about half of 38 crystals that we compared. For some elements the pairs' strength can change abruptly with the number of neighbours, which put steps of up to 75 meV per atom in the energies of their measured crystals as we scaled the cells. Such steps turned up with Cr, Mn, Fe, Co, Ni, Ge, Mo, Tc, Ru, Pd, In, Sn, W, Re, Tl and Pb, though seldom with some of them."}, "notes": ["The dispersion term of r²SCAN+D3 can change abruptly with an atom's number of neighbours. As we scaled measured crystals' cells, this put steps of up to 2 meV per atom in the energies of some with Pd. We didn't check this crystal or its elements' references for such a step. One could make its cell and energy wrong."], "structure": {"cell": {"a": 3.338, "b": 10.359, "c": 4.329}, "sites": [["Zr", "4c", 0, 0.1412, 0.25], ["Pd", "4c", 0, 0.411, 0.25]], "relaxed_in": "r²SCAN+D3", "starting_structure": "a calculated one from the Materials Project", "before_relaxation": {"space_group": "Cmcm", "cell": {"a": 3.377, "b": 10.417, "c": 4.333}, "sites": [["Zr", "4c", 0, 0.1408, 0.25], ["Pd", "4c", 0, 0.4108, 0.25]]}}, "values": {"volume_Å3_per_atom": 18.71, "density_g_per_cm3": 8.77, "formation_energy_eV_per_atom": -0.674, "band_gap_eV": 0.0, "magnetic_order": "none"}, "notes_on_the_results": {"notes": ["Relaxed ZrPd: space group Cmcm, 4 atoms in the primitive cell, 18.71 Å³ per atom, 8.77 g/cm³", "Neighbours: Zr has 7 Pd (5 at 2.79 and 2 at 2.91 Å) and 8 Zr (2 at 3.34, 4 at 3.54 and 2 at 3.64 Å). Pd has 7 Zr (5 at 2.79 and 2 at 2.91 Å) and 2 Pd at 2.84 Å.", "Formation energy: −0.674 eV per atom, from ω-Zr (space group P6/mmm; r²SCAN+D3 puts this form 16 meV per atom lower than hcp Zr) and fcc Pd (space group Fm-3m, ferromagnetic in r²SCAN+D3, unlike the real metal; the moments lower it by about 10 meV per atom).", "Magnetism: no moments. No lower state came from starting with parallel or opposed spins.", "Band gap (r²SCAN+D3): none, so it is a metal. The density of states at the Fermi level, averaged over about 0.1 eV, is 0.51 per eV per atom."]}, "run_times": {"this_calculation": ["r²SCAN+D3 single point, 11 runs: from 6 s (4 atoms, 144 k-points, spin-polarised) to 22 s (8 atoms, 240 k-points, spin-polarised, light settings) on 4 vCPUs, summing to 2.5 min.", "r²SCAN+D3 relaxation (4 atoms, 480 k-points, 6 steps): 20 s on 4 vCPUs (Intel Xeon).", "r²SCAN+D3 relaxation (4 atoms, 3,000 k-points, 5 steps): 10 s on 16 vCPUs (AMD EPYC).", "r²SCAN+D3 single point with band energies (4 atoms, 576 k-points, bands at 490 k-points): 26 s on 4 vCPUs (Intel Xeon).", "s-dftd3, D3 dispersion energies at several volumes (4 atoms): 1 s on 4 vCPUs (AMD EPYC).", "Together these used 16 vCPU-minutes."]}}